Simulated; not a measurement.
{"formula": "C13H6F4I2N2S", "space_group": "P-1", "property": "orbital make-up of the electronic states", "method": {"name": "r²SCAN+rVV10, with Löwdin's projections of the states", "program": "our DFT code", "known_error": "In our tests on 61 crystals, our DFT code and VASP agreed within 0.05 eV on a centre and 1 point on a share nine times in ten, but another choice of orbitals often changes a share by 10 to 60% of itself, and typically moves a centre by 0.1 eV, or by 0.3 for an early metal's d and 0.7 for a metal's p."}, "notes": ["Our DFT code projects the states on free atoms' orbitals, made orthogonal by Löwdin's method, and our own script averages over energy, so counts and shares are approximate.", "A shell's centre is the mean energy of the middle 80% of its filled states, over all its element's atoms, and its marks are the means around their 10% and 90% points. Its count includes its share of the bonds, so a formally empty shell has one too.", "Energies are from the valence-band top, and states are counted down to −12 eV. A shell may have gaps between its marks, so its centre is a mean and needn't be a level. Weight in a distant band can pull a mark far out, and the centre too.", "The shares of the highest filled and the lowest empty state are means over any states that are degenerate with them. Those within 0.3 eV can differ, since a flatter band nearby can outweigh that state.", "The rest of the states lies in shells that aren't named, such as most elements' outer s, or in no orbital, as between the atoms.", "These states are calculated without spin–orbit coupling, which would split I 5p.", "The remaining notes are on the crystal's structure and ground state.", "In a crystal of molecules, the gap in r²SCAN+rVV10 was typically 35 to 45% narrower than by G₀W₀ in our tests."], "caution": "Some of these results are doubtful; see the notes after them.", "structure": {"cell": {"a": 7.934, "b": 8.471, "c": 12.323, "alpha": 87.93, "beta": 83.83, "gamma": 67.54}, "sites": [["C", "2i", 0.0187, 0.2267, 0.0266], ["C", "2i", 0.0579, 0.1918, 0.1342], ["C", "2i", 0.1008, 0.7124, 0.5365], ["C", "2i", 0.139, 0.123, 0.9431], ["C", "2i", 0.211, 0.0535, 0.1604], ["C", "2i", 0.2911, 0.9843, 0.9705], ["C", "2i", 0.3272, 0.9479, 0.0781], ["C", "2i", 0.3469, 0.5355, 0.6132], ["C", "2i", 0.3533, 0.6989, 0.6089], ["C", "2i", 0.3716, 0.4073, 0.3064], ["C", "2i", 0.3801, 0.5695, 0.3006], ["C", "2i", 0.4795, 0.3983, 0.6588], ["C", "2i", 0.4949, 0.7304, 0.6482], ["H", "2i", 0.15, 0.4513, 0.554], ["H", "2i", 0.1617, 0.9315, 0.546], ["H", "2i", 0.2577, 0.3891, 0.275], ["H", "2i", 0.274, 0.6727, 0.2638], ["H", "2i", 0.4734, 0.2726, 0.6634], ["H", "2i", 0.5013, 0.8559, 0.6443], ["N", "2i", 0.1904, 0.5497, 0.5676], ["N", "2i", 0.1995, 0.8033, 0.561], ["S", "2i", 0.1023, 0.2118, 0.5179], ["I", "2i", 0.109, 0.1687, 0.7758], ["I", "2i", 0.2221, 0.5663, -0.0006], ["F", "2i", 0.0499, 0.7098, 0.784], ["F", "2i", 0.2457, 0.0214, 0.2639], ["F", "2i", 0.4101, 0.8814, 0.8935], ["F", "2i", 0.4742, 0.8148, 0.1029]], "relaxed_in": "r²SCAN+rVV10", "starting_structure": "a measured one from the Crystallography Open Database"}, "values": {"filled_shells": {"C 2p": {"electrons_per_atom": 2.5, "centre_eV": -5.55, "lower_mark_eV": -10.2, "upper_mark_eV": -1.2}, "H 1s": {"electrons_per_atom": 0.6, "centre_eV": -6.54, "lower_mark_eV": -10.6, "upper_mark_eV": -3.7}, "N 2p": {"electrons_per_atom": 3.6, "centre_eV": -6.63, "lower_mark_eV": -11.2, "upper_mark_eV": -1.9}, "S 3p": {"electrons_per_atom": 4.4, "centre_eV": -1.89, "lower_mark_eV": -5.4, "upper_mark_eV": -0.2}, "I 5p": {"electrons_per_atom": 4.9, "centre_eV": -2.16, "lower_mark_eV": -5.1, "upper_mark_eV": -0.9}, "F 2p": {"electrons_per_atom": 5.2, "centre_eV": -6.98, "lower_mark_eV": -10.0, "upper_mark_eV": -4.2}}, "shares_within_0.3_eV_of_the_valence_band_top_percent": {"C 2p": 47, "S 3p": 38, "N 2p": 11, "I 5p": 1, "the rest": 3}, "shares_within_0.3_eV_of_the_conduction_band_bottom_percent": {"I 5p": 40, "C 2p": 28, "F 2p": 4, "N 2p": 2, "the rest": 25}, "shares_of_the_highest_filled_state_percent": {"C 2p": 54, "S 3p": 31, "N 2p": 10, "I 5p": 1, "the rest": 2}, "shares_of_the_lowest_empty_state_percent": {"I 5p": 37, "C 2p": 29, "F 2p": 5, "N 2p": 3, "the rest": 27}}, "ground_state": {"method": "r²SCAN+rVV10", "program": "our DFT code", "energy_above_hull_meV_per_atom": 317, "magnetic_order": "none"}, "notes_on_the_results": {"notes": ["What a shell has below the lowest energy that is counted, as in the 2s bands of N, O and F, is left out, so its count can be short. That limit may run through a band here, so the marks and centres of C 2p, H 1s, N 2p and F 2p may depend on it.", "The remaining notes are on the crystal's structure and ground state.", "Its volume ends 7% smaller than in the measured structure from which it began. The calculation leaves out thermal and zero-point expansion."]}, "run_times": {"this_property": ["Our DFT code, r²SCAN+rVV10 single point with density of states (56 atoms, 48 k-points, 280-point k-mesh for the density of states): 5.7 min on 16 vCPUs (Intel Xeon)."]}}